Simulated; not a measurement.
{"material": "amorphous Si₅₉Al₃₂Ti₉ oxide", "family": "silicate glasses and oxynitrides", "design": {"base": "Si", "second": "Al", "second_percent": 32, "third": "Ti", "third_percent": 9, "fourth": null, "fourth_percent": 0, "nitrogen": 0}, "nominal_atomic_percent": {"Al": 11.27, "O": 64.79, "Si": 20.77, "Ti": 3.17}, "method": "One cell of this glass, which learned potentials quenched from the melt and DFT then relaxed. One cell's values scatter about the glass's. Springs kept the hot anions from pairing. So fast a quench leaves more disorder than a real glass has, and the composition may really crystallise or unmix. VASP then calculated the cells in r²SCAN+rVV10 at one k-point, without spin. A cell counts as relaxed if no force is over 0.15 eV/Å. A learned potential proposes how the ions follow a strain or a field, and directions in which it slides are pinned. That can leave one cell's modulus a fifth too high. The moduli are Voigt's averages, an upper bound. Neighbours are counted within 1.32 times the cation's usual distance to its three nearest anions, and their means are over the cations. The mean bond length averages each kind of bond's median. The formation energy is from the elements' crystals and molecules, whose runs had their own cutoff and k-meshes, with no correction. The electrons' responses are plain r²SCAN's. The spectrum is of independent electrons on a finer mesh, with the empty bands raised by HSE06's shift. Tauc's line is fitted where α is 30,000 to 100,000 per cm, and no gap is given where it ends well below the cells' lowest transitions. The index is at 633 nm, from ε∞ in a finite field, with that spectrum's dispersion.", "check_against_measurements": {"summary": "Against measurements on dense films and bulk glasses of oxides and oxynitrides, this method's mean error, and its root-mean-square error in a change, were: density 1% low and 5% (45 cases); Young's modulus 18% low and 21% (29 cases); index 1% high and 3% (34 cases); dielectric constant κ 3% low and 37% (76 cases); Tauc gap 13% low and 23% (31 cases, and 1 with no value). Over amorphous materials of all sorts, they were 1% high and 2% for 50 bond lengths, and 1% high and 13% for 53 coordination numbers. No formation energy or thermal conductivity was compared.", "properties": {"density": {"bar": "met", "least_change_taken_as_resolved": "12%"}, "Young's modulus": {"bar": "missed, with an error in a change of 21% (23% among films), against a bar of 11% and 64% for predicting no change", "least_change_taken_as_resolved": "26%"}, "refractive index": {"bar": "missed, with an error in a change of 4.1% among films, against a bar of 3.5% and 19% for predicting no change", "least_change_taken_as_resolved": "7%"}, "dielectric constant κ": {"bar": "missed, with an error in a change of 37% (45% among films), against a bar of 15% and 90% for predicting no change", "least_change_taken_as_resolved": "45%"}, "Tauc gap": {"bar": "missed, with an error in a change of 23%, against a bar of 9% and 39% for predicting no change", "least_change_taken_as_resolved": "26%"}, "mean bond length": {"bar": "missed, with an error in a change of 2.7% among films, against a bar of 2% and 22% for predicting no change", "least_change_taken_as_resolved": "4%"}, "mean coordination number": {"bar": "missed, with an error in a change of 13% (15% among films), against a bar of 10% and 69% for predicting no change", "least_change_taken_as_resolved": "17%"}}}, "atoms_in_the_cell": {"Al": 12, "O": 66, "Si": 21, "Ti": 3}, "density_g_per_cm3": 2.615, "youngs_modulus_gpa": 82.972, "mean_coordination": 4.111, "mean_bond_length_angstrom": 1.696, "formation_energy_ev_per_atom": -3.02, "static_dielectric_constant": 5.834, "refractive_index": 1.595, "tauc_gap_ev": 3.96, "bulk_modulus_gpa": 56.458, "shear_modulus_gpa": 33.055, "electronic_dielectric_constant": 2.503, "hse06_gap_between_levels_at_gamma_ev": 4.575, "failures": [], "structure_from_the_learned_potential": {"cubic_cell_side_angstrom": 11.034, "positions_angstrom": {"Al": [[7.449, 10.919, 3.147], [2.716, 0.933, 1.693], [5.309, 5.668, 6.009], [6.776, 7.302, 4.787], [8.997, 6.734, 6.895], [8.901, 2.635, 3.546], [6.594, 8.472, 7.509], [7.89, 4.305, 5.49], [1.886, 10.374, 9.977], [9.114, 4.412, 10.134], [4.177, 3.125, 2.118], [10.374, 0.86, 2.062]], "O": [[10.743, 5.875, 4.616], [1.394, 6.993, 0.383], [7.116, 2.646, 8.374], [3.339, 8.52, 4.365], [6.697, 5.5, 4.815], [4.511, 1.507, 1.348], [8.882, 0.94, 3.067], [4.943, 6.064, 10.315], [9.575, 3.64, 4.913], [0.728, 0.246, 8.91], [6.648, 1.384, 10.625], [8.406, 7.664, 5.449], [8.802, 9.414, 10.064], [5.699, 4.58, 7.265], [10.064, 0.383, 0.447], [4.947, 2.962, 3.656], [5.151, 0.247, 8.305], [8.818, 2.771, 10.378], [2.313, 2.695, 2.285], [2.241, 0.437, 0.169], [7.931, 3.492, 2.414], [0.33, 4.855, 2.301], [4.363, 10.393, 5.952], [5.92, 8.582, 3.942], [7.283, 9.714, 6.493], [7.393, 7.325, 10.682], [10.832, 7.388, 2.415], [2.899, 1.062, 7.407], [10.629, 2.525, 2.594], [1.377, 7.119, 8.716], [8.312, 9.674, 3.95], [4.933, 10.459, 10.82], [8.782, 0.668, 8.948], [4.95, 3.6, 9.597], [10.616, 4.704, 9.348], [3.238, 10.834, 3.133], [10.041, 7.161, 9.995], [2.193, 6.615, 3.142], [7.312, 2.702, 4.888], [0.546, 4.676, 6.763], [7.225, 4.948, 9.616], [1.117, 3.607, 4.451], [10.558, 7.319, 7.015], [6.055, 0.503, 4.107], [1.093, 2.672, 8.282], [0.551, 9.205, 10.236], [0.952, 0.311, 2.503], [8.089, 7.606, 8.205], [8.76, 5.871, 2.988], [9.863, 9.902, 6.089], [1.817, 8.952, 2.063], [6.612, 5.443, 1.246], [3.971, 5.885, 4.951], [3.174, 9.646, 9.123], [0.592, 0.738, 6.345], [1.198, 9.279, 7.059], [6.641, 10.826, 1.658], [8.535, 5.105, 6.852], [1.951, 7.025, 5.985], [0.945, 9.798, 4.534], [9.1, 5.184, 0.611], [2.603, 4.762, 9.598], [5.881, 7.307, 6.391], [5.058, 1.873, 6.103], [5.674, 8.801, 8.88], [3.945, 4.308, 0.913]], "Si": [[3.998, 4.684, 10.391], [8.07, 4.95, 1.803], [6.491, 6.005, 10.757], [0.927, 3.431, 2.85], [1.05, 7.658, 7.171], [6.198, 3.937, 8.634], [0.59, 7.583, 10.106], [5.72, 0.548, 0.608], [8.482, 9.358, 5.491], [1.334, 1.208, 7.725], [5.804, 2.037, 4.662], [8.599, 7.879, 9.768], [10.384, 5.984, 3.039], [4.722, 10.014, 9.283], [2.856, 6.982, 4.621], [11.026, 4.428, 5.306], [4.389, 0.654, 6.951], [1.364, 7.415, 1.965], [1.748, 10.096, 3.187], [7.829, 1.803, 9.598], [0.396, 10.202, 5.999]], "Ti": [[10.021, 10.745, 9.88], [1.082, 4.439, 8.53], [4.636, 9.8, 4.283]]}}, "structure_relaxed_by_dft": {"cubic_cell_side_angstrom": 11.03, "positions_angstrom": {"Al": [[7.451, 10.906, 3.148], [2.708, 0.935, 1.691], [5.308, 5.667, 6.002], [6.79, 7.295, 4.777], [8.998, 6.725, 6.906], [8.901, 2.63, 3.553], [6.589, 8.464, 7.506], [7.893, 4.294, 5.505], [1.877, 10.37, 9.978], [9.103, 4.421, 10.12], [4.172, 3.117, 2.118], [10.371, 0.858, 2.058]], "O": [[10.739, 5.883, 4.611], [1.388, 6.981, 0.377], [7.108, 2.642, 8.365], [3.331, 8.526, 4.346], [6.709, 5.492, 4.825], [4.509, 1.505, 1.343], [8.879, 0.937, 3.06], [4.929, 6.068, 10.312], [9.573, 3.645, 4.914], [0.726, 0.24, 8.901], [6.648, 1.377, 10.619], [8.408, 7.661, 5.461], [8.798, 9.421, 10.051], [5.687, 4.58, 7.263], [10.067, 0.394, 0.437], [4.945, 2.947, 3.656], [5.154, 0.235, 8.308], [8.809, 2.781, 10.369], [2.317, 2.689, 2.287], [2.239, 0.448, 0.16], [7.939, 3.487, 2.413], [0.324, 4.856, 2.296], [4.356, 10.384, 5.951], [5.929, 8.579, 3.94], [7.279, 9.712, 6.5], [7.385, 7.329, 10.686], [10.822, 7.395, 2.404], [2.906, 1.073, 7.416], [10.63, 2.516, 2.603], [1.379, 7.114, 8.713], [8.319, 9.67, 3.958], [4.935, 10.439, 10.824], [8.787, 0.677, 8.928], [4.948, 3.603, 9.599], [10.611, 4.719, 9.345], [3.246, 10.836, 3.127], [10.03, 7.158, 9.989], [2.183, 6.61, 3.14], [7.315, 2.698, 4.891], [0.551, 4.688, 6.763], [7.218, 4.953, 9.609], [1.124, 3.615, 4.449], [10.554, 7.32, 7.022], [6.062, 0.494, 4.116], [1.077, 2.669, 8.284], [0.55, 9.198, 10.23], [0.956, 0.307, 2.498], [8.082, 7.603, 8.203], [8.747, 5.878, 2.984], [9.861, 9.91, 6.101], [1.823, 8.949, 2.056], [6.6, 5.437, 1.247], [3.975, 5.892, 4.944], [3.166, 9.64, 9.126], [0.606, 0.74, 6.336], [1.205, 9.274, 7.061], [6.634, 10.823, 1.665], [8.536, 5.093, 6.872], [1.952, 7.023, 5.979], [0.941, 9.789, 4.529], [9.084, 5.192, 0.603], [2.597, 4.768, 9.589], [5.888, 7.304, 6.378], [5.065, 1.868, 6.111], [5.664, 8.78, 8.878], [3.931, 4.305, 0.917]], "Si": [[3.989, 4.685, 10.391], [8.061, 4.948, 1.801], [6.479, 6.01, 10.758], [0.931, 3.432, 2.847], [1.053, 7.651, 7.168], [6.194, 3.936, 8.63], [0.585, 7.574, 10.098], [5.714, 0.546, 0.609], [8.484, 9.358, 5.502], [1.338, 1.209, 7.722], [5.806, 2.029, 4.666], [8.59, 7.882, 9.766], [10.373, 5.989, 3.032], [4.718, 9.998, 9.285], [2.855, 6.986, 4.613], [11.025, 4.437, 5.304], [4.39, 0.648, 6.953], [1.363, 7.413, 1.959], [1.759, 10.088, 3.189], [7.825, 1.804, 9.59], [0.402, 10.194, 5.999]], "Ti": [[10.016, 10.751, 9.864], [1.078, 4.435, 8.526], [4.646, 9.796, 4.278]]}}, "run_times": ["melt and quench on the learned potential PET-MAD-S 1.6, 3 runs (102 atoms): 4,307 to 4,363 s each on 4 vCPUs (AMD EPYC).", "r²SCAN+rVV10 relaxation in VASP, 6 runs (97 to 102 atoms): 253 to 1,231 s each on 16 vCPUs (AMD EPYC, Intel Xeon).", "r²SCAN response to a field in VASP, 4 runs (100 to 102 atoms): 703 to 1,013 s each on 16 vCPUs (Intel Xeon).", "r²SCAN response to a field in VASP (again, by damped steps, as the Born charges had missed their sum rule), 3 runs (102 atoms): 1,058 to 3,165 s each on 16 vCPUs (AMD EPYC, Intel Xeon).", "r²SCAN+rVV10 force constants in VASP, 4 runs (100 to 102 atoms): 475 to 789 s each on 16 vCPUs (Intel Xeon).", "r²SCAN+rVV10 elastic constants in VASP, 6 runs (97 to 102 atoms): 784 to 1,452 s each on 16 vCPUs (AMD EPYC, Intel Xeon).", "HSE06 levels in VASP, 4 runs (100 to 102 atoms): 109 to 209 s each on 16 vCPUs (AMD EPYC, Intel Xeon).", "r²SCAN optical spectrum in VASP, 4 runs (100 to 102 atoms): 486 to 738 s each on 16 vCPUs (AMD EPYC, Intel Xeon).", "melt and quench on the learned potential PET-MAD-S 1.6 (with VASP's single points, to correct its pressure), 3 runs (97 to 102 atoms): 5,344 to 5,650 s each on 4 vCPUs (AMD EPYC)."]}